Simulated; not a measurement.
{"formula": "SnTeS4", "space_group": "C2/m", "property": "band gap", "method": {"name": "HSE06, without phonons or spin–orbit coupling, but for the values that name the coupling", "program": "dft", "known_error": "In our tests on 150 semiconductors to which it gave 1 to 4 eV, HSE06 missed the measured gap by 0.3 eV on average, and was up to about 1 eV too narrow in ionic ones."}, "notes": ["HSE06's band edges were sought on its k-mesh, at points where the ground state's bands lie at or near their edges, and where its own levels pointed to a narrower gap. So a place that symmetry doesn't fix is usually taken from those bands, and is only rough.", "The change that spin–orbit coupling makes to the gap is from HSE06 made self-consistent with it.", "Coordinates of k are in the reciprocal axes of the conventional cell."], "structure": {"cell": {"a": 12.119, "b": 3.724, "c": 6.48, "beta": 100.16}, "sites": [["Sn", "2a", 0, 0, 0], ["Te", "2d", 0, 0.5, 0.5], ["S", "4i", 0.1277, 0, 0.3634], ["S", "4i", 0.3757, 0, 0.1148]], "relaxed_in": "r²SCAN+rVV10", "starting_structure": "a calculated one from the Open Quantum Materials Database"}, "values": {"band_gap_eV": 1.15, "gap_type": "indirect", "valence_top_at": "near k = (0.04, 0.14, 0.48)", "conduction_bottom_at": "near k = (0, 0.5, 0.5)", "least_direct_gap_eV": 1.65, "least_direct_gap_at": "zone-boundary point k = (0, 0, 0.5)", "band_gap_with_spin_orbit_eV": 1.15, "least_direct_gap_with_spin_orbit_eV": 1.61}, "ground_state": {"method": "r²SCAN+rVV10", "program": "dft", "energy_above_hull_meV_per_atom": 56, "band_gap_eV": 0.74, "band_gap_with_spin_orbit_eV": 0.74, "magnetic_order": "none"}, "notes_on_the_results": {"notes": ["The remaining notes are on the crystal's structure and ground state.", "The crystal's relaxation began in space group P-1 with 6 atoms in the primitive cell, and ended within 0.03 Å of the higher symmetry of space group C2/m."]}, "run_times": {"this_property": ["HSE06 single point with band energies, 2 runs (6 atoms): 6 s (30 k-points, bands at 2 k-points) and 15 s (135 k-points, bands at 9 k-points) on 16 vCPUs (Intel Xeon).", "HSE06+SOC single point with band energies (6 atoms, 30 k-points, bands at 2 k-points): 47 s on 16 vCPUs (Intel Xeon).", "Together these used 18 vCPU-minutes."]}}